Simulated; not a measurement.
{"formula": "Li2CoW2O8", "space_group": "P-1", "property": "band gap", "method": {"name": "HSE06, without phonons or spin–orbit coupling, but for the values that name the coupling", "program": "dft", "known_error": "In our tests on 44 magnetic insulators of 3d metals, HSE06 missed the measured gap, mostly an edge of absorption, by 0.7 eV on average, and was usually too wide."}, "notes": ["Whether the gap is direct is judged in the zone of the magnetic cell, which is twice as large as the crystal's primitive cell and folds its bands.", "Excitations within a partly filled d shell can absorb light far below this gap.", "That is with the moments along c, and is only an estimate, since a magnet's band edges may be other states in the two methods.", "The remaining notes are on the crystal's structure and ground state.", "r²SCAN+U can choose the wrong magnetic order, or give one to a crystal that really has none."], "values": {"band_gap_eV": 4.04, "gap_type": "direct", "least_direct_gap_eV": 4.04, "band_gap_with_spin_orbit_eV": 3.99, "sizes_of_the_largest_moments_within_atomic_spheres_μB": {"Co": 2.62}}, "measured": ["Measured: optical gap 2.69 eV (powder, UV-visible spectroscopy).", "Measured: optical gap 2.96 eV (powder)."], "structure": {"cell": {"a": 4.924, "b": 5.623, "c": 5.865, "alpha": 108.88, "beta": 91.54, "gamma": 115.61}, "sites": [["Li", "2i", 0.4692, 0.9301, 0.2549], ["Co", "1a", 0, 0, 0], ["W", "2i", 0.2366, 0.4657, 0.6658], ["O", "2i", 0.0137, 0.7522, 0.1922], ["O", "2i", 0.0507, 0.7215, 0.6663], ["O", "2i", 0.4571, 0.2769, 0.5432], ["O", "2i", 0.4697, 0.2414, 0.0781]], "relaxed_in": "r²SCAN+U (U = 2.3 eV on Co and 3 eV on W)", "starting_structure": "a measured one from the Crystallography Open Database"}, "ground_state": {"method": "r²SCAN+U", "program": "dft", "energy_above_hull_meV_per_atom": 0, "band_gap_eV": 3.29, "band_gap_with_spin_orbit_eV": 3.24, "magnetic_order": "antiferromagnetic"}, "notes_on_the_results": {"notes": ["The gap with spin–orbit coupling is HSE06's, less the 0.05 eV that the coupling takes from the gap in r²SCAN+U on this structure."]}, "run_times": {"this_property": ["HSE06 single point with band energies (26 atoms, 24 k-points, bands at 4 k-points, spin-polarised): 57 s on 16 vCPUs (AMD EPYC)."]}}